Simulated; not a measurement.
{"formula": "NiRu2", "space_group": "Cmcm", "property": "relaxed structure and formation energy", "method": {"name": "r²SCAN", "program": "dft", "known_error": "On alloys and other crystals with few anions or none in our tests, it missed measured formation enthalpies by 0.05 eV per atom and volumes by 1.5% on average. Its competing phases and elements may have used any of our builds. Put on one zero, their energies agreed within 0.13 meV per atom in nine of ten, but about one magnetic run in fifty ended in another state."}, "notes": ["A learned potential took the relaxation's first steps, and DFT finished it. No distortion of lower symmetry was looked for, except any that an order of spins or orbitals brings, so the crystal may be unstable against one.", "The hull is built from a list of measured and predicted phases of these elements, in the same method. Most of those were relaxed by a learned potential and then loosely by DFT, which in a few left the potential's cell as it was.", "In our tests the cohesive energies of 22 transition metals missed by 0.4 eV per atom on average, and a compound carries its elements' errors in proportion.", "The states at the Fermi level are averaged over about 0.1 eV.", "The formation energy is relative to ferromagnetic fcc Ni and hcp Ru.", "Our list of phases has no other structure of this formula, so none was compared."], "values": {"formation_energy_eV_per_atom": 0.068, "energy_above_hull_meV_per_atom": 68, "cohesive_energy_eV_per_atom": 5.68, "band_gap_eV": 0.0, "states_at_fermi_level_per_eV_per_atom": 1.12, "unenhanced_sommerfeld_coefficient_mJ_per_K2_per_mol_of_atoms": 2.63, "density_g_per_cm3": 11.54, "volume_Å3_per_atom": 12.51, "magnetic_order": "none", "dimensions_of_bonding": 3, "is_polar": false, "nearest_neighbours_Å": {"Ni–Ru": 2.55}, "neighbours": {"Ni": "10 Ru at 2.55 to 2.68 Å and 2 Ni at 2.58 Å [anticuboctahedron]", "Ru": "5 Ni at 2.55 to 2.68 Å and 7 Ru at 2.56 to 2.65 Å [anticuboctahedron]"}, "lowest_mixture_of_other_formulas": [{"formula": "Ru", "share_of_atoms": 0.667}, {"formula": "Ni", "share_of_atoms": 0.333}], "energy_above_that_mixture_meV_per_atom": 68}, "structure": {"cell": {"a": 7.911, "b": 4.505, "c": 4.213}, "sites": [["Ni", "4c", 0, 0.1652, 0.25], ["Ru", "8g", 0.1617, 0.6755, 0.25]], "relaxed_in": "r²SCAN", "before_relaxation": {"source": "a calculated one from the Alexandria database", "space_group": "Cmcm", "cell": {"a": 7.987, "b": 4.558, "c": 4.267}, "sites": [["Ni", "4c", 0, 0.1656, 0.25], ["Ru", "8g", 0.1621, 0.6753, 0.25]]}}, "notes_on_the_results": {"notes": ["No lower state came from starting with parallel or opposed spins. The first, coarse run had moments, which died in the relaxation."]}, "run_times": {"relaxation_and_ground_state": ["The learned potential PET-OMat, first guess at the structure, which DFT may not use (6 atoms): 10 s on 4 vCPUs (AMD EPYC).", "r²SCAN single point, 14 runs: from 5 s (6 atoms, 120 k-points, spin-polarised) to 23 s (12 atoms, 224 k-points, spin-polarised, light settings) on 4 vCPUs, summing to 3.3 min.", "r²SCAN single point, 2 runs (12 atoms, 224 k-points, spin-polarised, light settings): 9 to 14 s each on 16 vCPUs (AMD EPYC).", "r²SCAN relaxation, 2 runs (6 atoms, 504 k-points, spin-polarised, 6 steps): 11 to 14 s each on 16 vCPUs (AMD EPYC).", "r²SCAN single point with band energies (6 atoms, 640 k-points, bands at 430 k-points): 8 s on 16 vCPUs (AMD EPYC).", "Together these used 29 vCPU-minutes."]}}